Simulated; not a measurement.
{"formula": "HgCd3F8", "space_group": "Pm-3m", "property": "spin–orbit splittings at the band edges", "method": {"name": "r²SCAN with spin–orbit coupling", "program": "dft", "known_error": "In our tests on 11 semiconductors with no atom heavier than tellurium, r²SCAN's split-off energies were typically 5% under the measured ones (in Carrier and Wei, arXiv:cond-mat/0403409), while its gaps are usually too narrow, and its spin splittings have had only one test against measurement (Sakano et al., arXiv:1205.3005)."}, "notes": ["The bands, and so the gap, were made self-consistent with spin–orbit coupling, with no atom moved.", "The crystal has an inversion, which with time reversal keeps every level twofold, so no band's spins are split.", "The remaining notes are on the crystal's structure and ground state.", "The gap of a halide in r²SCAN is typically 25 to 35% too narrow, by our tests.", "With spin–orbit coupling a gap in r²SCAN is usually too narrow, so it needn't be nearer the real one than the gap without."], "structure": {"cell": {"a": 5.429}, "sites": [["Hg", "1a", 0, 0, 0], ["Cd", "3c", 0, 0.5, 0.5], ["F", "8g", 0.2539, 0.2539, 0.2539]], "relaxed_in": "r²SCAN", "starting_structure": "a calculated one from the Alexandria database"}, "values": {"r²SCAN_gap_without_the_coupling_eV": 2.8, "r²SCAN_gap_with_the_coupling_eV": 2.62, "valence_top_at": "Γ", "conduction_bottom_at": "Γ", "valence_spin_splitting_meV": 0, "valence_spin_splitting_coefficient_α_eV_Å": 0, "conduction_spin_splitting_meV": 0, "conduction_spin_splitting_coefficient_α_eV_Å": 0}, "ground_state": {"method": "r²SCAN", "program": "dft", "energy_above_hull_meV_per_atom": 2, "magnetic_order": "none"}, "notes_on_the_results": {"notes": ["Without the coupling, neither edge is a threefold level that lies clear of the other bands, so no split-off energy is given."]}, "run_times": {"this_property": ["r²SCAN+SOC single point with band energies (12 atoms, 54 k-points, with a search for the band edges over many further k-points): 8 s on 16 vCPUs (Intel Xeon)."]}}